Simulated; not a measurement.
{"formula": "AgGaTeSe", "space_group": "Cc", "property": "point defect", "of": {"defect": "Se vacancy"}, "method": {"name": "DD-RSH-CAM supercell at one k-point, with the atoms held where r²SCAN+rVV10 left them after a search in PBEsol, and corrected for its size", "program": "VASP 6.6.1, with our DFT code for the band gap and the permittivities, and pydefect 0.10.1 for the correction", "known_error": "Seven anion vacancies' levels were 0.2 eV from measured ones on average."}, "notes": ["Charges from +2 to −2 were calculated, in a supercell of 48 atoms whose images lie 11.2 Å apart. There, at one mean-value k-point, away from Γ, VASP relaxed 13 defect structures with PBEsol, and then, with r²SCAN+rVV10, the best at each charge that the defect held. A relaxation stops, often at its first step in the second functional, once it is predicted to gain under 4 meV more in the first or 8 meV in the second, and that gain is counted. One that runs out of steps may have up to 50 meV left. The size correction (after Kumagai and Oba) uses a static permittivity of 11.2 to 11.7 by axis.", "Only the nearest neighbours are listed, so longer bonds may be left out.", "The remaining notes are on the crystal's structure and ground state.", "r²SCAN+rVV10 puts Cu's and Ag's filled d levels too high, so such a compound's gap is typically 0.6 to 1.1 eV too narrow, and can close."], "structure": {"cell": {"a": 8.706, "b": 8.704, "c": 7.113, "beta": 126.12}, "sites": [["Ag", "4a", 0, 0.135, 0], ["Ga", "4a", 0.0229, 0.3848, 0.4991], ["Te", "4a", 0.152, 0.1351, 0.7505], ["Se", "4a", 0.1268, 0.3899, 0.2485]], "relaxed_in": "r²SCAN+rVV10", "starting_structure": "a calculated one from the Open Quantum Materials Database"}, "values": {"host_band_gap_eV": 1.64, "stable_charges": [2, 0, -1, -2], "transition_levels": [{"charges": "+2/0", "above_valence_band_eV": 0.47, "below_conduction_band_eV": 1.17}, {"charges": "0/-1", "above_valence_band_eV": 0.9, "below_conduction_band_eV": 0.74}, {"charges": "-1/-2", "above_valence_band_eV": 1.32, "below_conduction_band_eV": 0.32}]}, "ground_state": {"method": "r²SCAN+rVV10", "program": "our DFT code", "energy_above_hull_meV_per_atom": 12, "magnetic_order": "none"}, "notes_on_the_results": {"notes": ["VASP then ran DD-RSH-CAM on five of the defect's structures and on the perfect cell, with the atoms held. Those are the states that were stable in r²SCAN or might become so, and the hybrid hasn't tested any other charge. The valence-band top is the perfect cell's highest level, moved by r²SCAN's step from its k-point to the true top, and the gap of 1.6 eV is DD-RSH-CAM's by our DFT code. These values leave out spin–orbit coupling, which narrows the ground state's gap by 0.09 eV. DD-RSH-CAM's share of exact exchange falls from 100% at short range to 11% at long range, which is the inverse of the crystal's electronic permittivity, and is half way between at 0.4 Å.", "As the Fermi level rises through the gap, the defect's charge goes from +2 to 0, then −1, then −2. (+2/0) lies 0.47 eV above the valence-band top and 1.17 eV below the conduction-band bottom. It takes more than one electron at once (negative U), and there the charge +1 lies 0.79 eV higher. (0/−1) lies 0.90 eV above the valence-band top and 0.74 eV below the conduction-band bottom. (−1/−2) lies 1.32 eV above the valence-band top and 0.32 eV below the conduction-band bottom.", "Counting from the valence-band top, the study from r²SCAN+rVV10's energies, in HSE06's gap of 1.3 eV, has (+2/0) at 0.24 eV; (0/−1) at 0.44 eV; (−1/−2) at 1.10 eV. That puts (+2/0) 1.05 eV, (0/−1) 0.86 eV and (−1/−2) 0.20 eV below HSE06's conduction-band bottom.", "At a charge of +2, its 2 nearest Ga (at first 2.43 Å away) move about 0.8 Å outwards, and its 2 nearest Ag (at first 2.64 Å away) move about 0.75 Å outwards. At a charge of 0, its 2 nearest Ga (at first 2.43 Å away) move about 0.5 Å inwards, and its 2 nearest Ag (at first 2.64 Å away) move about 0.7 Å outwards. At a charge of −1, with one unpaired electron and 56% of the atoms' spin on two Ga, one Te and one Se, one Ag atom nearby moves 1.2 Å towards the site, and then has 2 Ga at 2.71 to 2.87 Å, 1 Ag at 2.75 Å, 1 Te at 2.94 Å and 1 Se at 3.02 Å, while one other Ag atom moves 1.0 Å towards the site. At a charge of −2, one Ag atom nearby moves 1.0 Å towards the site, and then has 2 Ga at 2.61 to 2.91 Å, 1 Ag at 2.82 Å, 1 Te at 2.96 Å and 1 Se at 3.01 Å, while one other Ag atom moves 0.9 Å towards the site."]}, "run_times": {"this_property": ["Our DFT code, r²SCAN DFPT permittivity and Born charges with their ground state (8 atoms, 180 k-points, further k-points of its own for the field's response): 4.0 min on 16 vCPUs (AMD EPYC).", "Our DFT code, RPA@r²SCAN dielectric matrix at one q-point with its ground state (8 atoms, 4 k-points, 908 empty bands, 150 eV screening cutoff): 34 s on 16 vCPUs (AMD EPYC).", "Our DFT code, DD-RSH-CAM single point (8 atoms, 75 k-points): 1.8 min on 16 vCPUs (AMD EPYC).", "Our DFT code, DD-RSH-CAM's screened stand-in single point with band energies (8 atoms, 75 k-points, bands at 2 k-points): 2.7 min on 16 vCPUs (AMD EPYC).", "Our DFT code, r²SCAN single point, 2 runs (8 atoms): 15 s (48 k-points) and 31 s (180 k-points) on 4 vCPUs (AMD EPYC).", "Our DFT code, r²SCAN single point with band energies (8 atoms, 5×5×5 k-mesh, bands at 171 k-points): 18 s on 16 vCPUs (AMD EPYC).", "Our DFT code, r²SCAN single point with band energies, 2 runs (8 atoms): 15 s (80 k-points, bands at 4 k-points) and 20 s (5×5×5 k-mesh, bands at 5 k-points) on 4 vCPUs (AMD EPYC).", "Our DFT code, HSE06 single point with band energies (8 atoms, 75 k-points, bands at 1 k-point): 1.8 min on 16 vCPUs (AMD EPYC).", "Our DFT code, HSE06 single point (8 atoms, 75 k-points): 94 s on 16 vCPUs (AMD EPYC).", "Our DFT code, r²SCAN DFPT Γ-point phonons, permittivity and Born charges with their ground state (8 atoms, 5×5×5 k-mesh, 294-point k-mesh for the density and further k-points of its own for the field's response): 3.2 min on 16 vCPUs (AMD EPYC).", "pydefect, finite-size charge corrections, 18 runs: 2 to 3 s each on 4 vCPUs, summing to 37 s.", "Its runs, timed or not, include those on the perfect crystal, and the semilocal search for the defect's structures."]}}